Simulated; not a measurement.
{"subject": "Diffusion of one Cr adatom on Hf(0001)", "series": ["Adatoms on Hf(0001), in which the adatom changes", "Cr adatoms on metals' close-packed faces, in which the substrate's metal changes"], "substrate": "The cell has Hf₆₄ and one adatom, in 12.64 × 12.64 Å at 60°, and is 22.8 Å high. It was cut from the hcp crystal (a = 3.160 Å in PBEsol, and r²SCAN+rVV10's c/a of 1.577), with close-packed rows along x, and its lowest 32 atoms are held. The clean slab was relaxed in each semilocal method, also from one random shake, which found nothing lower by over 0.02 eV. No other reconstruction was tried, whatever the real face does.", "method": {"PBEsol": "Plane-wave PAW in the DFT code, with a cutoff of 420 eV (the middle of a smooth one), 3 × 3 k-points centred on Γ, Gaussian smearing of 0.15 eV extrapolated to zero, and a dipole correction. Spin is collinear, with a free moment. Each site and saddle is converged to 0.03 eV/Å on DFT's own forces, and each saddle's DFT curvature along its path is negative or nearly zero, unless a doubt says otherwise. Forces had an SCF tolerance of 1e-6 eV an atom, which is looser than the default. Each energy had the default, and the program's search for lower electronic states. In a magnetic slab that search keeps the order of the slab's moments.", "r²SCAN+rVV10": "Converged in the same way at its own lattice constant (+0.8%), with a cutoff of 510 eV. PBEsol's points didn't give its barriers, so it had a search of its own, from those paths.", "RPBE": "Converged in the same way at its own lattice constant (+2.3%), with a cutoff of 420 eV. PBEsol's points didn't give its barriers, so it had a search of its own, from those paths.", "search": "The learned potential PET-OMat-S v1.0.0, corrected to this case's 21 PBEsol points, proposed the structures. From 6 unlike places it found 2 sites and traced 1 path between sites, and 5 exchanges with one surface atom, of which DFT followed the lowest if it came within about 0.6 eV of the hops. Every energy here is DFT's, but which sites a saddle joins, and the stability of each point in other directions, rest on that corrected potential. An exchange that DFT didn't follow can still end far below the adatom's lowest site.", "left_out": "The energies have no zero-point or thermal part, and no spin–orbit coupling. The cell is neutral, and the surface has no defects but those named."}, "known_errors": ["Against 87 measured barriers on flat faces, mostly of metals, r²SCAN+rVV10's median error is 26% (0.08 eV), more often too high than too low, which misses our mark of 20%. Between cases that share an adatom or a substrate and differ by over 0.1 eV, it has the right order in 169 of 186 pairs, with a mean error of 47% of the mean difference. The measurements have errors too, and those of different laboratories sometimes differ severalfold. On the 67 that all three have, the median errors are 25% in r²SCAN+rVV10, 26% in PBEsol and 19% in RPBE.", "Against 26 measured adsorption energies of metal atoms, nearly all on metals, r²SCAN+rVV10's median error is 26% (0.53 eV; always guessing the measured median gives 15%), and it binds too strongly in 21. That misses our mark of 10%.", "A harder search from other starts, begun on another potential, was made for 24 random cases of this sort. It changed none of 31 barriers by over 0.03 eV, and 2 more had a value in only one of the searches. Rearranged structures are only met by chance, and it met one over 0.1 eV below the usual search's lowest in 1 of those cases. In one its lowest site was 1.6 eV (20%) higher.", "In 15 random cases on flat metals, two more layers with a finer k-mesh and more vacuum changed barriers by a mean of 0.01 eV (2% of their mean size) and at most 0.03 eV, and adsorption energies by a mean of 0.04 eV (1% or less of their mean size) and at most 0.14 eV. In 1 case the larger cell gave no barrier. In one more the two cells' lowest sites were unlike structures, 2.8 eV apart.", "In 11 random cases on flat metals, a wider cell changed barriers by a mean of 0.01 eV (3% of their mean size) and at most 0.07 eV, and adsorption energies by a mean of 0.04 eV (1% of their mean size) and at most 0.11 eV. In one more the two cells' lowest sites were unlike structures, 1.1 eV apart."], "meanings": "An adsorption energy is from the clean slab and the free atom, and is negative where the atom binds. A barrier for hopping is the highest saddle on the lowest route that was found from the adatom's lowest site to a copy of it, less that site's energy. A structure counts as rearranged, and not as a site, if an atom of the slab has left its place, or if the adatom lies over 2 Å below where it would touch the slab from above (by covalent radii).", "doubts": ["Some of these results are doubtful; see the notes after them."], "energies_eV": {"barrier for hopping, in the easiest direction": {"PBEsol": 0.049, "r²SCAN+rVV10": 0.052, "RPBE": 0.058}, "adsorption energy": {"PBEsol": -3.209, "r²SCAN+rVV10": -3.059, "RPBE": -2.632}}, "agreement_between_methods": ["The barrier for hopping spans 0.009 eV among these 3 methods, or 17% of their mean size.", "The adsorption energy spans 0.577 eV among these 3 methods, or 19% of their mean size.", "They agree on the sign of each energy that more than one of them gives."], "rates_per_second": {"about": "At 25, 100, 250 and 400 °C, for crossing one copy of that saddle from the site that its barrier counts from, by transition-state theory with no tunnelling or recrossing. Every method takes PBEsol's prefactors, which treat the adatom alone, on a held slab, as a quantum harmonic oscillator. The prefactors haven't been checked against measurements, and an error of 0.1 eV in a barrier changes a rate 49-fold at 25 °C and 5.6-fold at 400 °C.", "hopping, in the easiest direction": {"prefactor": "1.8e12, 1.8e12, 1.8e12, 1.8e12 (from vibrations of 2.4, 2.5 and 4.6 THz at the site, and 3.1 and 4.7 THz across the saddle)", "note": "The barrier is under 3 kT from 25 °C in PBEsol, r²SCAN+rVV10 and RPBE. The motion is then no longer by separate hops, and the rate is only a scale.", "PBEsol": "2.7e11, 4.0e11, 6.2e11, 7.9e11", "r²SCAN+rVV10": "2.4e11, 3.6e11, 5.8e11, 7.5e11", "RPBE": "1.9e11, 3.0e11, 5.1e11, 6.7e11", "fastest_over_slowest": "1.4, 1.3, 1.2, 1.2"}}, "routes_in_PBEsol": {"barrier for hopping, in the easiest direction": "Routes of this height span the whole plane. On the corrected potential one of them has 2 moves, of 1.8 and 1.8 Å, and advances by (1.6, 2.7) Å."}, "sites_and_saddles_in_PBEsol": {"lowest site": {"place": "an fcc hollow (above no atom of the second layer)", "nearest_neighbours_A": "2 Hf at 2.72, 1 Hf at 2.73", "height_over_the_clean_slab's_outermost_atom_A": 2.01, "most_displaced_atom_of_the_slab": "Hf, by 0.08 Å", "adatom's_Hirshfeld_moment_muB": 3.73, "cell's_moment_muB": 0.42, "change_in_the_work_function_eV": -0.23, "atoms_around_the_adatom_A": "Cr 0.00 0.00 0.00; Hf -0.02 -1.80 -2.04; Hf 1.55 0.92 -2.04; Hf -1.58 0.91 -2.03; Hf 3.10 -1.79 -1.94; Hf -0.02 3.61 -1.94; Hf -3.14 -1.79 -1.94"}, "saddle of the hop": {"energy_over_the_lowest_site_eV": 0.049, "place": "a bridge", "nearest_neighbours_A": "2 Hf at 2.64", "height_over_the_clean_slab's_outermost_atom_A": 2.0, "most_displaced_atom_of_the_slab": "Hf, by 0.15 Å", "adatom's_Hirshfeld_moment_muB": 3.78, "cell's_moment_muB": 0.95, "change_in_the_work_function_eV": -0.23, "adatom's_rough_share_of_the_motion_along_the_path": 0.94, "atoms_around_the_adatom_A": "Cr 0.00 0.00 0.00; Hf -1.59 -0.08 -2.10; Hf 1.60 -0.08 -2.10; Hf 0.00 2.53 -1.91; Hf 0.00 -2.73 -1.90; Hf 0.00 0.85 -4.43"}, "other site 1": {"energy_over_the_lowest_site_eV": 0.017, "place": "an hcp hollow (above an atom of the second layer)", "nearest_neighbours_A": "1 Hf at 2.72, 2 Hf at 2.76", "height_over_the_clean_slab's_outermost_atom_A": 2.05, "most_displaced_atom_of_the_slab": "Hf, by 0.08 Å", "adatom's_Hirshfeld_moment_muB": 3.85, "cell's_moment_muB": 0.88, "change_in_the_work_function_eV": -0.23, "atoms_around_the_adatom_A": "Cr 0.00 0.00 0.00; Hf 1.50 -0.87 -2.10; Hf -1.62 -0.86 -2.07; Hf -0.06 1.83 -2.07; Hf -0.06 -3.60 -1.99; Hf 3.09 1.86 -1.99"}}, "in_the_other_searches": {"r²SCAN+rVV10": {"lowest site": {"place": "an hcp hollow (above an atom of the second layer)", "nearest_neighbours_A": "1 Hf at 2.81, 2 Hf at 2.84", "size_of_the_adatom's_moment_muB": 4.22}, "saddle of the easiest hop": {"place": "a bridge", "nearest_neighbours_A": "1 Hf at 2.73, 1 Hf at 2.74", "size_of_the_adatom's_moment_muB": 4.21}}, "RPBE": {"lowest site": {"place": "an hcp hollow (above an atom of the second layer)", "nearest_neighbours_A": "1 Hf at 2.84, 2 Hf at 2.86", "size_of_the_adatom's_moment_muB": 4.06}, "saddle of the easiest hop": {"place": "a bridge", "nearest_neighbours_A": "1 Hf at 2.75, 1 Hf at 2.76", "size_of_the_adatom's_moment_muB": 4.05}}}, "clean_surface": {"work_function_eV": {"PBEsol": 4.44, "r²SCAN+rVV10": 4.34, "RPBE": 4.19}, "top_layer's_d_band_centre_from_the_Fermi_level_eV": {"PBEsol": {"Hf": 1.63}}, "largest_Hirshfeld_moment_of_an_atom_muB": {"PBEsol": 0.0, "r²SCAN+rVV10": 0.88, "RPBE": 0.59}}, "free_atom": {"moment_muB": {"PBEsol": 6.0, "r²SCAN+rVV10": 6.0, "RPBE": 6.0}}, "notes_on_the_results": {"doubts": ["The search in RPBE ended with a site or path that DFT hadn't converged and that might change a barrier.", "The clean slab is magnetic in r²SCAN+rVV10 (up to 0.88 μB on an atom) and RPBE (up to 0.59 μB on an atom), but not in PBEsol. That magnetism may be an error of the functional, which its values then carry."]}, "run_times": ["r²SCAN+rVV10 relaxation of a bulk metal in the DFT code (2 atoms): 16 s on 8 vCPUs (AMD EPYC).", "r²SCAN+rVV10 relaxation of a clean slab (64 atoms): 4,021 s on 16 vCPUs (AMD EPYC).", "PBEsol relaxation of a bulk metal in the DFT code (2 atoms): 10 s on 8 vCPUs (AMD EPYC).", "PBEsol relaxation of a clean slab, 2 runs (64 atoms): 178 to 655 s each on 16 vCPUs (AMD EPYC).", "search for sites and paths on the learned potential PET-OMat-S v1.0.0 (65 atoms): 170 s on 8 vCPUs (Intel Xeon).", "PBEsol single points that steer the search in the DFT code, 3 runs (65 atoms): 16 to 26 s each on one H100.", "search for sites and paths on the learned potential PET-OMat-S v1.0.0, corrected to the DFT points so far, 11 runs (65 atoms): 52 to 1,180 s each on 8 vCPUs (AMD EPYC, Intel Xeon).", "PBEsol points that settle a minimum, and its search for lower states, in the DFT code, 2 runs (65 atoms): 57 to 66 s each on one H100.", "PBEsol points that settle a saddle, and its search for lower states, in the DFT code (65 atoms): 83 s on one H100.", "PBEsol single point of a clean slab, with the search for lower states, in the DFT code (64 atoms): 679 s on 16 vCPUs (AMD EPYC).", "PBEsol states of a free atom in the DFT code (1 atoms): 10 s on 8 vCPUs (AMD EPYC).", "PBEsol single points for the adatom's vibrations in the DFT code, 2 runs (65 atoms): 42 to 47 s each on one H100.", "r²SCAN+rVV10 single point of a clean slab, with the search for lower states, in the DFT code (64 atoms): 2,522 s on 16 vCPUs (AMD EPYC).", "r²SCAN+rVV10 states of a free atom in the DFT code (1 atoms): 31 s on 8 vCPUs (AMD EPYC).", "r²SCAN+rVV10 points that settle a minimum, and its search for lower states, in the DFT code, 3 runs (65 atoms): 136 to 143 s each on one H100.", "r²SCAN+rVV10 points that settle a saddle, and its search for lower states, in the DFT code, 2 runs (65 atoms): 149 to 210 s each on one H100.", "r²SCAN+rVV10 single points that steer the search in the DFT code, 2 runs (65 atoms): 57 to 94 s each on one H100.", "RPBE relaxation of a bulk metal in the DFT code (2 atoms): 22 s on 8 vCPUs (AMD EPYC).", "RPBE relaxation of a clean slab, 2 runs (64 atoms): 407 to 859 s each on 16 vCPUs (AMD EPYC).", "RPBE single point of a clean slab, with the search for lower states, in the DFT code (64 atoms): 857 s on 16 vCPUs (AMD EPYC).", "RPBE states of a free atom in the DFT code (1 atoms): 10 s on 8 vCPUs (AMD EPYC).", "RPBE points that settle a minimum, and its search for lower states, in the DFT code, 4 runs (65 atoms): 68 to 161 s each on one H100.", "RPBE points that settle a saddle, and its search for lower states, in the DFT code, 2 runs (65 atoms): 83 to 92 s each on one H100.", "RPBE single points that steer the search in the DFT code, 3 runs (65 atoms): 47 to 74 s each on one H100."]}